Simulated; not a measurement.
{"step": "Rh(cyclo[C(CH2)CHCHCHCH])(chd)* → Rh(chd)* + cyclo[C(CH2)CHCHCHCH]*", "abbreviations": {"chd": "1,3-cyclohexadiene, C6H8"}, "face": "Rh(111)", "about": "Part of a network of reactions for the thermal atomic layer deposition of Rh on itself. The slab was cut from the crystal at rev-vdW-DF2's lattice (a = 3.811 Å), and is 6.6 Å thick, with its lowest 50% of atoms held. In rev-vdW-DF2's tests of this slab with Cl, CO and an adatom, a finer k-mesh than the energies' moved an energy of adsorption by up to 0.01 eV (0.6%), a wider cell (where the site was the same) by 0.04 eV (2.1%), and more held layers by 0.06 eV (3.0%), where the percentages are of those energies' mean size. The clean slab has no moment in rev-vdW-DF2, but r²SCAN+rVV10 has a magnetic state that is 3 meV an atom lower, which isn't used.", "method": "Plane-wave PAW DFT in our DFT code. rev-vdW-DF2 made the structures and vibrations, from starts that learned potentials proposed, and r²SCAN+rVV10, optB88-vdW and RPBE are single points on those structures. optB88-vdW is close kin to rev-vdW-DF2, so their agreement shows little, and RPBE has no dispersion, so it binds large fragments too weakly. A star marks what is adsorbed. Each fragment is alone in its cell on a clean face, where a film that grows is crowded and rough. Energies are electronic, with no zero-point energy unless they say so. The slab is Rh100, with its lowest 50 atoms held, in a cell of 1.57 nm² by 25 Å, with a dipole correction. Its k-mesh is 2×2 shifted for structures and 3×3 for energies, which are extrapolated from a Gaussian smearing of 0.2 eV. Each energy had a search for lower electronic states. rev-vdW-DF2's also tested for a magnet, and the other methods have spin only where it found one. Wavenumbers are with the slab held still, so by the reduced mass the stretch of a bond to one of its atoms is too low, by up to about half where that atom is much the lighter. Reactants and products are each at their lowest found, and apart, from runs that aren't among those timed here. Atoms count as bonded within 1.22 times the sum of their covalent radii plus 0.1 Å, and hollows of different stacking aren't told apart.", "search": "The learned potential PET-MAD began 32 scans, and refined the lowest, which it also tried at 24 other places. Another learned potential climbed from 32 copies of the lowest tops. DFT tried 2 of the lowest paths, and a lower one may exist. Moves between sites and conformers are taken to be faster than the step. One calculator jumped between all these structures, which is the likely cause of any warning on its trajectory's energy.", "known_errors": ["Against 15 barriers of small molecules on Ru, Rh, Ir and NiAl, derived from measurements (three are those of functionals that match molecular beams, one of them RPBE), the mean absolute error was 0.41 eV (46% of the mean size) in rev-vdW-DF2, 0.50 (55%) in r²SCAN+rVV10, 0.35 (39%) in optB88-vdW and 0.16 (18%) in RPBE. On average rev-vdW-DF2 put the 7 from the gas 0.56 eV (77%) too low, the 5 splittings on the surface 0.29 eV (31%) too low and the 3 recombinations 0.28 eV (22%) too high. In rev-vdW-DF2, 29 differences between them of over 0.2 eV (0.87 on average) were 58% off, and 86% had the right sign. So rev-vdW-DF2 missed our pass mark (0.2 eV and 25%, with differences under 50% off and 85% right in sign). RPBE met it. Trends between faces are barely tested. No measured case had a halogen, a precursor or a large ligand, or was on Mo or a silicide.", "In all 26 whole reactions that were checked against tabulated enthalpies (of metal halides, carbonyls and RuO₄), all four methods put the way from the gaseous precursor to the film too far uphill, by a mean 1.6 to 1.9 eV a molecule (47% to 57% of the mean size). Their spread doesn't show this error, and how it's shared among the steps is unknown.", "A random 162 steps were searched again on PET-MAD alone, about three times as hard and from another seed. In rev-vdW-DF2 its top was over 0.1 eV lower (about 14% of a typical barrier) in 24, and that much higher in 11. Only 10 of the lower ones were converged saddles that lead to the products, and those were at most 0.5 eV lower.", "As a test of the program alone, VASP made r²SCAN+rVV10 single points on the same structures for 1099 steps of smaller fragments without spin. Its barriers differed from our DFT code's by a mean 0.004 eV (0.6% of their mean size), and by at most 0.03."], "outcome": "On the lowest proposed path DFT found no saddle, and its start relaxed straight to the products. The top is no stationary point: DFT relaxed it with its reacting coordinates held where PET-MAD's path was highest, and with springs on any other bond within the adsorbate that was about to part.", "top_above_the_reactants_eV": {"rev-vdW-DF2": 0.21, "r²SCAN+rVV10": 0.2, "optB88-vdW": 0.21, "RPBE": 0.18, "range": "0.03 eV, 15% of their mean size (0.01 eV without RPBE)"}, "reaction_energy_eV": {"rev-vdW-DF2": -0.29, "r²SCAN+rVV10": -0.23, "optB88-vdW": -0.29, "RPBE": -0.85, "range": "0.62 eV, 149% of their mean size (0.06 eV without RPBE)", "signs": "agree"}, "rates": {"about": "By transition-state theory, at kT/h over the highest in free energy of the top and the two sides, with no tunnelling, diffusion or count of equivalent paths. Where two fragments meet, a constant is per site, and is to be multiplied by both coverages. The adsorbate's atoms vibrate harmonically on a rigid slab, with imaginary modes and those under 50 cm⁻¹ raised to that, which understates the entropy of what is loosely bound.", "°C": [200, 300, 400], "forward": {"rev-vdW-DF2_zero_point_change_to_the_top_eV": -0.02, "rev-vdW-DF2_prefactor_over_the_top_at_300_°C_per_s": "5.0e+12", "log10_rate_constant_per_s": {"rev-vdW-DF2": [10.7, 11.1, 11.3], "r²SCAN+rVV10": [10.8, 11.1, 11.4], "optB88-vdW": [10.7, 11.1, 11.3], "RPBE": [11.0, 11.3, 11.6], "range": [0.3, 0.2, 0.3], "range_without_RPBE": [0.1, 0.0, 0.1]}}, "backward": {"rev-vdW-DF2_zero_point_change_to_the_top_eV": -0.09, "rev-vdW-DF2_prefactor_over_the_top_at_300_°C_per_s": "2.2e+11", "log10_rate_constant_per_s": {"rev-vdW-DF2": [7.0, 7.8, 8.3], "r²SCAN+rVV10": [7.7, 8.3, 8.8], "optB88-vdW": [7.0, 7.7, 8.3], "RPBE": [1.4, 3.1, 4.3], "range": [6.3, 5.2, 4.5], "range_without_RPBE": [0.7, 0.6, 0.5]}}}, "in_rev-vdW-DF2": {"apart": {"Rh(cyclo[C(CH2)CHCHCHCH])(chd)*": "Rh to 3 Rh; C to 1 Rh (×7)", "Rh(chd)*": "Rh to 3 Rh", "cyclo[C(CH2)CHCHCHCH]*": "C to 1 Rh (×5)"}, "along_the_path": {"top": {"eV_against_the_top_on_the_structures_mesh": 0.0, "parting_Rh1–C2_Å": 2.51, "bonded": "Rh to 3 Rh; C to 1 Rh (×7)"}, "after": {"eV_against_the_top_on_the_structures_mesh": -0.28, "parting_Rh1–C2_Å": 3.47, "bonded": "Rh to 3 Rh; C to 1 Rh (×7)"}}, "at_the_top": {"bonds_to_the_slab_Å": {"Rh1–Rh(s)": [2.47, 2.69, 2.84], "C2–Rh(s)": [2.13], "C5–Rh(s)": [2.52], "C6–Rh(s)": [2.12], "C8–Rh(s)": [2.21], "C10–Rh(s)": [2.21], "C12–Rh(s)": [2.12], "C26–Rh(s)": [2.13]}, "own_bonds_Å": {"Rh1–C2": 2.51, "Rh1–H4": 1.95, "C2–C5": 1.45, "C5–C6": 1.46, "C6–C8": 1.48, "C8–C10": 1.43, "C5–C12": 1.46, "C10–C12": 1.48, "Rh1–C14": 2.24, "Rh1–C16": 2.07, "C14–C16": 1.44, "Rh1–C18": 2.19, "C16–C18": 1.42, "C18–C20": 1.51, "C20–C23": 1.53, "C14–C26": 1.49, "C23–C26": 1.53}, "bader_charge_e": -0.19, "bader_charges_e": {"Rh1": 0.22, "C2": -0.13, "C5": -0.05, "C6": -0.09, "C8": -0.09, "C10": -0.09, "C12": -0.09, "C14": -0.1, "C16": -0.09, "C18": -0.08, "C20": 0.04, "C23": 0.04, "C26": -0.08}, "work_function_eV": {"clean": 5.42, "with_it": 4.25}, "d_band_centre_of_the_bonded_atoms_when_clean_eV": -1.77, "largest_move_of_a_slab_atom_Å": 0.24, "wavenumbers_cm-1": "43i 44 70 92 98 128 135 149 175 203 245 293 315 329 334 343 384 434 443 503 523 565 584 606 632 681 698 752 764 766 784 796 809 831 870 871 876 892 895 929 940 958 977 985 989 1028 1044 1086 1106 1106 1133 1161 1177 1198 1247 1267 1278 1290 1299 1307 1325 1344 1365 1381 1393 1406 1419 2528 2784 2851 2867 2928 2942 2968 3008 3032 3049 3052 3057 3083 3095", "structure_Å": "Rh1 0.00 0.00 2.13; C2 2.40 0.71 2.31; H3 2.52 1.73 2.69; H4 1.73 0.12 3.02; C5 3.64 -0.04 2.14; C6 4.98 0.53 2.13; H7 5.20 1.49 2.59; C8 5.93 -0.60 2.20; H9 6.93 -0.50 2.63; C10 5.18 -1.83 2.20; H11 5.54 -2.77 2.61; C12 3.75 -1.49 2.12; H13 2.99 -2.12 2.60; C14 -2.11 -0.49 2.68; H15 -2.38 -1.55 2.51; C16 -1.23 -0.23 3.78; H17 -0.86 -1.03 4.43; C18 -0.75 1.11 3.86; H19 0.02 1.34 4.60; C20 -1.61 2.26 3.38; H21 -1.19 2.73 2.46; H22 -1.62 3.06 4.14; C23 -3.05 1.79 3.12; H24 -3.51 1.55 4.10; H25 -3.65 2.60 2.68; C26 -3.13 0.52 2.28; H27 -4.13 0.05 2.38; Rh(s) 0.65 -1.55 0.03; Rh(s) -0.73 0.88 -0.06; Rh(s) 1.95 0.83 0.24; Rh(s) 4.72 0.86 0.05; Rh(s) 6.04 -1.51 0.19; Rh(s) 3.33 -1.55 0.04; Rh(s) -3.36 0.83 0.18"}}, "notes": ["Whatever has over nine atoms other than H is in a wider cell than the rest. Each energy is taken against its own cell's clean slab.", "Another path has a saddle in rev-vdW-DF2, at +0.17 eV from this top."], "doubts": ["Some of these results are doubtful; see the notes after them."], "notes_on_the_results": {"doubts": ["Rh(cyclo[C(CH2)CHCHCHCH])(chd)* has a ring that lies on the slab, and holds its Rh by only one carbon, so it's well on the way to splitting."]}, "run_times": ["a search for a fragment's poses with the learned potential PET-MAD (127 atoms): 1,768 s on 16 vCPUs (Intel Xeon).", "a search for a step's saddles with the learned potential PET-MAD (127 atoms): 983 s on 16 vCPUs (AMD EPYC).", "rev-vdW-DF2 search for a saddle and its ends in our DFT code, with the learned potential PET-MAD choosing the steps (127 atoms): 1,626 s on 16 vCPUs (AMD EPYC).", "rev-vdW-DF2 relaxation of a slab in our DFT code (100 atoms): 59 s on 16 vCPUs (AMD EPYC).", "rev-vdW-DF2 single point on a slab in our DFT code, with a search for lower electronic states, 3 runs (100 to 127 atoms): 37 to 1,034 s each on 16 vCPUs (AMD EPYC).", "r²SCAN+rVV10 single point on a slab in our DFT code, with a search for lower electronic states, 2 runs (100 to 127 atoms): 352 to 466 s each on 16 vCPUs (AMD EPYC).", "optB88-vdW single point on a slab in our DFT code, with a search for lower electronic states, 2 runs (100 to 127 atoms): 75 to 133 s each on 16 vCPUs (AMD EPYC).", "RPBE single point on a slab in our DFT code, with a search for lower electronic states, 2 runs (100 to 127 atoms): 57 to 284 s each on 16 vCPUs (AMD EPYC, Intel Xeon).", "searches for saddles and their ends with a learned potential, and not DFT (127 atoms): 22 s on one shared H100.", "rev-vdW-DF2 force constants of an adsorbate by finite differences in our DFT code, 5 runs (127 atoms): 1,183 to 2,394 s each on 16 vCPUs (AMD EPYC, Intel Xeon)."]}